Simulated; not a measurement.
{"formula": "LiBiCu2O4", "space_group": "P4/nmm", "property": "relaxed structure and formation energy", "method": {"name": "r²SCAN+U (U = 3 eV on Cu)", "program": "dft", "known_error": "On oxides, oxysalts and halides of mono- and divalent Cu in our tests, each left out of the fit of its elements' energies, it missed measured formation enthalpies by 0.02 eV per atom on average. Its competing phases and elements may have used any of our builds. Put on one zero, their energies agreed within 0.13 meV per atom in nine of ten, but about one magnetic run in fifty ended in another state."}, "notes": ["A learned potential took the relaxation's first steps, and DFT finished it. No distortion of lower symmetry was looked for, except any that an order of spins or orbitals brings, so the crystal may be unstable against one.", "The values with spin–orbit coupling rest on a further run, with no atom moved and the spins started along c. All the others leave it out. In our tests on four compounds of Pb, formation energies lay 0.12 eV per atom below measured enthalpies on average without the coupling, and 0.03 below with it.", "The hull is built from a list of measured and predicted phases of these elements, in the same method. Most of those were relaxed by a learned potential and then loosely by DFT, which in a few left the potential's cell as it was.", "The energies of the metals with a U, and of O₂, F₂ and Cl₂, each have a shift that is fitted to measured formation enthalpies.", "The formation energy is relative to bcc Li, rhombohedral Bi, Cu's fitted energy and O₂'s fitted energy.", "Our list of phases has no other structure of this formula, so none was compared.", "The relaxed crystal is itself among the listed phases, one from the Materials Project.", "In our tests on ten oxides and oxychlorides of divalent Cu, the gap in r²SCAN with a U missed measured ones by 0.4 eV on average, and was from 1.0 too narrow to 0.4 too wide.", "r²SCAN+U can choose the wrong magnetic order, or give one to a crystal that really has none.", "Where Cu is beyond divalent, the gap and the moments can be false: r²SCAN with a U gave both to LaCuO₃, whose films are paramagnetic metals (Wang et al., arXiv:2504.07369, 2025)."], "caution": "Some of these results are doubtful; see the notes after them.", "structure": {"origin_choice": 2, "cell": {"a": 6.767, "c": 4.391}, "sites": [["Li", "2a", 0.75, 0.25, 0], ["Bi", "2c", 0.25, 0.25, 0.0313], ["Cu", "4e", 0, 0, 0.5], ["O", "8i", 0.25, 0.5248, 0.2823]], "relaxed_in": "r²SCAN+U (U = 3 eV on Cu)", "before_relaxation": {"source": "a calculated one from the Materials Project", "space_group": "P4/nmm", "origin_choice": 2, "cell": {"a": 6.923, "c": 4.285}, "sites": [["Li", "2a", 0.75, 0.25, 0], ["Bi", "2c", 0.25, 0.25, 0.0181], ["Cu", "4e", 0, 0, 0.5], ["O", "8i", 0.25, 0.521, 0.2895]]}}, "values": {"formation_energy_eV_per_atom": -1.235, "energy_above_hull_meV_per_atom": 14, "band_gap_eV": 1.46, "gap_is_direct": false, "least_direct_gap_eV": 1.59, "density_g_per_cm3": 6.72, "volume_Å3_per_atom": 12.57, "magnetic_order": "antiferromagnetic", "kind_of_order_is_decided_in_this_method": true, "net_moment_μB_per_formula_unit": 0.0, "formation_energy_with_spin_orbit_eV_per_atom": -1.191, "band_gap_with_spin_orbit_eV": 1.45, "dimensions_of_bonding": 3, "is_polar": false, "nearest_neighbours_Å": {"Cu–O": 1.95, "Li–O": 1.96, "Bi–O": 2.16}, "neighbours": {"Li": "4 O at 1.96 Å [LiO₄ tetrahedron, angles 102 to 113°]", "Bi": "4 O at 2.16 Å [BiO₄, all to one side, with angles of 75 and 119°]", "Cu": "4 O at 1.95 Å [CuO₄ square, angles 85 to 95°]", "O": "2 Cu at 1.95 Å, 1 Li at 1.96 Å and 1 Bi at 2.16 Å"}, "shortest_distances_of_other_pairs_Å": {"Bi–Cu": 3.16, "Li–Cu": 3.25, "Cu–Cu": 3.38, "Li–Bi": 3.39}, "lowest_mixture_of_other_formulas": [{"formula": "Bi2CuO4", "space_group": "P4/ncc", "share_of_atoms": 0.438, "formation_energy_eV_per_atom": -1.241, "structure_is_from": "the Materials Project"}, {"formula": "Li2CuO2", "space_group": "Immm", "share_of_atoms": 0.312, "formation_energy_eV_per_atom": -1.609, "structure_is_from": "the Materials Project"}, {"formula": "CuO", "space_group": "C2/c", "share_of_atoms": 0.25, "formation_energy_eV_per_atom": -0.813, "structure_is_from": "the Materials Project"}], "energy_above_that_mixture_meV_per_atom": 14}, "notes_on_the_results": {"notes": ["Through its 4 O, Li shares corners with 4 Bi and 8 Cu. Through its 4 O, Bi shares edges with 4 Cu, and corners with 4 Li. Through its 4 O, Cu shares edges with 2 Bi, and corners with 4 Li and 4 Cu (Cu–O–Cu 120°).", "In its magnetic order, a distortion strains the crystal by up to 2.1% and shifts atoms by up to 0.06 Å, which is averaged out in the structure that is given.", "Occupations of the d shells' natural orbitals, out of 1 for each spin, with U = 3 eV on Cu: Cu, majority 1.00 × 3, 0.98, 0.97 and minority 1.00 × 3, 0.97, 0.41.", "The electrons with a U may settle in several states, and this is the lowest that a search found in this cell.", "The band gap is indirect, from Z to a point near k = (0.27, 0, 0.18). The least direct gap lies at a point near k = (0.42, 0, 0.33). Here k is in the reciprocal axes of the conventional cell."]}, "run_times": {"relaxation_and_ground_state": ["The learned potential PET-MAD, first guess at the structure, which DFT may not use (16 atoms): 13 s on 4 vCPUs (AMD EPYC).", "r²SCAN+U single point, 16 runs: from 8 s (16 atoms, 48 k-points, spin-polarised) to 61 s (16 atoms, 192 k-points, spin-polarised) on 4 vCPUs, summing to 6.9 min.", "r²SCAN+U single point, 13 runs (spin-polarised): from 6 s (16 atoms, 90 k-points, light settings) to 29 s (32 atoms, 54 k-points, light settings) on 16 vCPUs, summing to 3.7 min.", "r²SCAN+U search for the lowest filling of the orbitals, 3 runs (16 atoms, 16 k-points, spin-polarised, light settings): 11 to 32 s each on 4 vCPUs, summing to 70 s.", "r²SCAN+U relaxation, 5 runs (spin-polarised): from 12 s (16 atoms, 90 k-points, 2 steps) to 21 s (16 atoms, 48 k-points, 6 steps) on 16 vCPUs (Intel Xeon), summing to 88 s.", "r²SCAN+U single point with band energies, 4 runs (16 atoms, spin-polarised): from 10 s (45 k-points, bands at 18 k-points) to 18 s (192 k-points, bands at 104 k-points) on 16 vCPUs (AMD EPYC), summing to 57 s.", "r²SCAN+U+SOC single point with band energies (16 atoms, 45 k-points, bands at 18 k-points): 13 s on 16 vCPUs (AMD EPYC).", "Together these used 2.2 vCPU-hours."]}}